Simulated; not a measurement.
{"formula": "K3Sc2PuS6", "space_group": "C2/m", "property": "effective masses", "method": {"name": "r²SCAN without spin–orbit coupling or phonons, as the bare bands' conductivity masses, averaged over each edge's carriers at 300 K", "program": "The DFT code and BoltzTraP2 26.3.1"}, "notes": ["A carrier's mass is the harmonic mean over directions.", "The distance to the next band is the least at one k-point, among the states within 0.1 eV of the edge.", "The moments are held in their order, which a real crystal may have lost at 300 K. Another order, even of nearly the same energy, can halve or double a heavy mass.", "Values are capped at 50 mₑ. A heavier mass is only rough, and the interpolation's noise can make it far too light.", "In reality an actinide's 5f bands are much changed by spin–orbit coupling and by correlation, which are left out, so the figures for any edge that is made of them are only a rough guide.", "The remaining notes are on the crystal's structure and ground state.", "A partly filled 5f shell has several states in r²SCAN, and a calculation can end in one that is up to 0.1 eV per atom above the lowest, with another gap and another ranking of the magnetic orders.", "r²SCAN puts the filled 5f levels of plutonium too high and the empty ones too low, so the real gap may be much wider than r²SCAN's.", "r²SCAN can choose the wrong magnetic order, or give one to a crystal that really has none."], "caution": "Some of these results are doubtful; see the notes after them.", "structure": {"cell": {"a": 6.81, "b": 11.857, "c": 7.62, "beta": 107.47}, "sites": [["K", "2a", 0, 0, 0], ["K", "4g", 0, 0.3361, 0], ["Sc", "4h", 0, 0.1671, 0.5], ["Pu", "2d", 0, 0.5, 0.5], ["S", "4i", 0.2149, 0, 0.6958], ["S", "8j", 0.2405, 0.3243, 0.6964]], "relaxed_in": "r²SCAN", "starting_structure": "a calculated one from the Alexandria database"}, "values": {"electron_mass_mₑ": "over 50", "electron_masses_by_direction_mₑ": {"at 2° from a": 25, "along b": "over 50", "at 2° from the normal to the ab plane": "over 50"}, "electron_density_of_states_mass_mₑ": 20, "effective_density_of_conduction_states_at_300_K_per_cm3": 2.2e+21, "distance_to_the_next_conduction_band_of_its_spin_eV": 0.11, "hole_mass_mₑ": "over 50", "hole_masses_by_direction_mₑ": {"along a": 25, "along b": "over 50", "normal to the ab plane": "over 50"}, "hole_density_of_states_mass_mₑ": 18, "effective_density_of_valence_states_at_300_K_per_cm3": 1.9e+21, "distance_to_the_next_valence_band_of_its_spin_eV": 0.0}, "ground_state": {"method": "r²SCAN", "program": "dft", "energy_above_hull_meV_per_atom": 12, "magnetic_order": "antiferromagnetic", "kind_of_order_is_decided_in_this_method": false}, "notes_on_the_results": {"notes": ["Electrons: 25.0 mₑ at 2° from a, 310 along b and 400 at 2° from the normal to the ab plane, with a harmonic mean of 66. Their density-of-states mass, with all bands and valleys, is 19.6 mₑ. At the edge's own wavevector, the next band of its spin lies 0.15 eV higher. Among the states within 0.1 eV of the edge, that vertical distance falls to about 0.11 eV.", "Holes: 25.0 mₑ along a, 260 along b and 1300 normal to the ab plane, with a harmonic mean of 67. Their density-of-states mass, with all bands and valleys, is 17.8 mₑ. At the edge's own wavevector, the next band of its spin lies 0.07 eV lower. Among the states within 0.1 eV of the edge, that vertical distance falls to zero.", "The gap of these bands, 1.01 eV, is well under HSE06's, 2.47, so their edges may be other states than the real ones, or have other shapes.", "The magnetic cell is twice as large as the crystal's primitive cell. That folds the bands, so the next band can be the same one, brought from another wavevector.", "The remaining notes are on the crystal's structure and ground state.", "The ground state's moments on plutonium are the spins alone, without the orbital moments that spin–orbit coupling brings. The real moments on plutonium, and their order, may be quite different, or they may vanish.", "The magnetic order is undecided, since the lowest states are too close to rank with confidence.", "The gap depends on the order: in r²SCAN and on the same k-points, another state, with a net moment of 5.0 μB per formula unit, has a gap that is 0.06 eV narrower."], "on_the_method": {"known_error": "We have no test on magnets or on bands as narrow as its electrons' and holes', whose masses depend strongly on the functional, and whose real carriers often hop as small polarons."}}, "run_times": {"this_property": ["r²SCAN single point with band energies, 6 runs (24 atoms, 80 k-points, spin-polarised): from 51 s (bands at 1 k-point) to 12 min (bands at 320 k-points) on 16 vCPUs (Intel Xeon), summing to 29 min.", "BoltzTraP2, band interpolation and Boltzmann transport (24 atoms, 16 bands, 391 irreducible k-points): 4 s on 4 vCPUs (AMD EPYC).", "Together these used 7.7 vCPU-hours."]}}